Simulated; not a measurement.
{"series": "a molecule that takes the H off one passivated site (at H116, a dangling bond on Si, backed by two Ge and one Si) in a stack of HfO₂/SiO₂ on Si₀.₇₅Ge₀.₂₅(001), by the molecule", "what_changes": "the molecule", "about": "These values are gathered from the members' own records, and the series may have further members that aren't given here. A pair of members is compared in the methods that have both. The methods disagree on it if two put it in opposite orders, each by more than any stated margin, and it's otherwise too close to tell if one is within that margin. Signs are counted likewise. A percentage is null where the mean size is within the margin. Agreement between methods doesn't show that they're right.", "quantities": [{"quantity": "the barrier from the start, in eV", "methods_and_checks": [{"for": ["HF"], "about": "Plane-wave PAW DFT, with waves that fade out about a cutoff of 510 eV and end at 561, the one k-point (¼, ¼, ¼) and 0.01 eV of Gaussian smearing. A learned potential proposed each route, and r²SCAN and HSE06 each relaxed its ends and its elastic band, unless a member's note says otherwise. The other hybrids are single points on HSE06's path, and the other functionals on r²SCAN's. Each member has its own lowest route, so the partner atoms can differ, as well as what the series changes. A route has a start and an end. Each is this route's own local minimum, with the reactants or the products side by side, and their lowest form can lie well under it. A site alone was relaxed once from the clean stack's structure, with no search for lower forms. Against 10 measured activation energies of H₂'s reaction with dangling bonds and of the H's loss, with zero-point terms, HSE06 was 0.35 eV off on average (16% of their size). That missed our marks, but beat predicting no change between like cases. The others' mean misses were: HISS 0.36 eV (17%), r²SCAN 0.39 eV (18%). At the Si and Ge of a channel, its barriers counted from H₂ in the gas were on average 0.33 eV too low (21%), and its energies to free an H atom 0.48 eV too high (18%). Some of the measured barriers count from H₂ dissolved in the oxide, which could move that first error by 0.1 eV (6%) either way. Those are all in Si, SiGe, SiC or SiO₂, and no other material's, passivant's or step's energy was checked."}, {"for": ["H₂", "H₂O", "NH₃"], "about": "Plane-wave PAW DFT, with waves that fade out about a cutoff of 510 eV and end at 561, the one k-point (¼, ¼, ¼) and 0.01 eV of Gaussian smearing. A learned potential proposed each route, and r²SCAN and HSE06 each relaxed its ends and its elastic band, unless a member's note says otherwise. The other hybrids are single points on HSE06's path, and the other functionals on r²SCAN's. Each member has its own lowest route, so the partner atoms can differ, as well as what the series changes. A route has a start and an end. Each is this route's own local minimum, with the reactants or the products side by side, and their lowest form can lie well under it. Against 10 measured activation energies of H₂'s reaction with dangling bonds and of the H's loss, with zero-point terms, HSE06 was 0.35 eV off on average (16% of their size). That missed our marks, but beat predicting no change between like cases. The others' mean misses were: HISS 0.36 eV (17%), r²SCAN 0.39 eV (18%). At the Si and Ge of a channel, its barriers counted from H₂ in the gas were on average 0.33 eV too low (21%), and its energies to free an H atom 0.48 eV too high (18%). Some of the measured barriers count from H₂ dissolved in the oxide, which could move that first error by 0.1 eV (6%) either way. Those are all in Si, SiGe, SiC or SiO₂, and no other material's, passivant's or step's energy was checked."}], "members": [{"member": "HF", "note": "In r²SCAN another route's end, with the products placed otherwise, lies 0.05 eV under this one's, so the barrier from there is that much higher.", "HSE06": 1.73, "HISS": 1.86, "r²SCAN": 1.64, "r²SCAN+rVV10": 1.64, "RPBE": 1.47}, {"member": "H₂", "note": "In HSE06 the path passes a well of at least 2.04 eV, so it is more than one step, and only one of its tops was climbed.", "HSE06": 2.83, "HISS": 3.18, "r²SCAN": 2.74, "r²SCAN+rVV10": 2.71, "RPBE": 2.44}, {"member": "H₂O", "HSE06": 1.67, "HISS": 1.82, "r²SCAN": 1.56, "r²SCAN+rVV10": 1.54, "RPBE": 1.51}, {"member": "NH₃", "note": "In HSE06 and r²SCAN the step between the relaxed ends differs from its name, as Si131–N291 also forms and Si6–N291 is bonded at both ends. In HSE06 and r²SCAN the program warned that an end may lie above its minimum, which would make the barrier from it too low. In HSE06 the path from the start has to climb at least 1.50 eV out of a well past the top, which is more than its barrier. So no rate is given that way. In HSE06 the path passes a well of at least 1.50 eV, so it is more than one step, and only one of its tops was climbed. In HSE06 the path dips at least 1.01 eV under its end on that side of the top, so the barrier from that dip is higher. In r²SCAN the path from the start has to climb at least 1.35 eV out of a well past the top, which is more than its barrier. So no rate is given that way. In r²SCAN the path passes a well of at least 1.35 eV, so it is more than one step, and only one of its tops was climbed. In r²SCAN the path dips at least 0.89 eV under its end on that side of the top, so the barrier from that dip is higher.", "HSE06": 1.17, "HISS": 1.35, "r²SCAN": 1.08, "r²SCAN+rVV10": 1.06, "RPBE": 0.85}], "agreement": {"margin": 0.05, "all methods": {"on_each_member's_sign": {"agree": 4, "disagree": 0}, "on_each_pair's_order": {"agree": 5, "disagree": 0, "too_close_to_tell": 1}}, "HISS against HSE06": {"on_each_member's_sign": {"agree": 4, "disagree": 0}, "on_each_pair's_order": {"agree": 5, "disagree": 0, "too_close_to_tell": 1}, "mean_difference": 0.203, "mean_absolute_difference_as_percent_of_the_mean_size": 10.9, "mean_absolute_difference_in_changes_between_members_as_percent_of_their_mean_size": 13.7}, "r²SCAN against HSE06": {"on_each_member's_sign": {"agree": 4, "disagree": 0}, "on_each_pair's_order": {"agree": 6, "disagree": 0}, "mean_difference": -0.095, "mean_absolute_difference_as_percent_of_the_mean_size": 5.1, "mean_absolute_difference_in_changes_between_members_as_percent_of_their_mean_size": 1.2}, "r²SCAN+rVV10 against HSE06": {"on_each_member's_sign": {"agree": 4, "disagree": 0}, "on_each_pair's_order": {"agree": 6, "disagree": 0}, "mean_difference": -0.112, "mean_absolute_difference_as_percent_of_the_mean_size": 6.1, "mean_absolute_difference_in_changes_between_members_as_percent_of_their_mean_size": 2.6}, "RPBE against HSE06": {"on_each_member's_sign": {"agree": 4, "disagree": 0}, "on_each_pair's_order": {"agree": 5, "disagree": 0, "too_close_to_tell": 1}, "mean_difference": -0.282, "mean_absolute_difference_as_percent_of_the_mean_size": 15.3, "mean_absolute_difference_in_changes_between_members_as_percent_of_their_mean_size": 14.9}}}, {"quantity": "the reverse barrier, in eV", "methods_and_checks": [{"for": ["HF"], "about": "Plane-wave PAW DFT, with waves that fade out about a cutoff of 510 eV and end at 561, the one k-point (¼, ¼, ¼) and 0.01 eV of Gaussian smearing. A learned potential proposed each route, and r²SCAN and HSE06 each relaxed its ends and its elastic band, unless a member's note says otherwise. The other hybrids are single points on HSE06's path, and the other functionals on r²SCAN's. Each member has its own lowest route, so the partner atoms can differ, as well as what the series changes. A route has a start and an end. Each is this route's own local minimum, with the reactants or the products side by side, and their lowest form can lie well under it. A site alone was relaxed once from the clean stack's structure, with no search for lower forms. Against 10 measured activation energies of H₂'s reaction with dangling bonds and of the H's loss, with zero-point terms, HSE06 was 0.35 eV off on average (16% of their size). That missed our marks, but beat predicting no change between like cases. The others' mean misses were: HISS 0.36 eV (17%), r²SCAN 0.39 eV (18%). At the Si and Ge of a channel, its barriers counted from H₂ in the gas were on average 0.33 eV too low (21%), and its energies to free an H atom 0.48 eV too high (18%). Some of the measured barriers count from H₂ dissolved in the oxide, which could move that first error by 0.1 eV (6%) either way. Those are all in Si, SiGe, SiC or SiO₂, and no other material's, passivant's or step's energy was checked."}, {"for": ["H₂", "H₂O", "NH₃"], "about": "Plane-wave PAW DFT, with waves that fade out about a cutoff of 510 eV and end at 561, the one k-point (¼, ¼, ¼) and 0.01 eV of Gaussian smearing. A learned potential proposed each route, and r²SCAN and HSE06 each relaxed its ends and its elastic band, unless a member's note says otherwise. The other hybrids are single points on HSE06's path, and the other functionals on r²SCAN's. Each member has its own lowest route, so the partner atoms can differ, as well as what the series changes. A route has a start and an end. Each is this route's own local minimum, with the reactants or the products side by side, and their lowest form can lie well under it. Against 10 measured activation energies of H₂'s reaction with dangling bonds and of the H's loss, with zero-point terms, HSE06 was 0.35 eV off on average (16% of their size). That missed our marks, but beat predicting no change between like cases. The others' mean misses were: HISS 0.36 eV (17%), r²SCAN 0.39 eV (18%). At the Si and Ge of a channel, its barriers counted from H₂ in the gas were on average 0.33 eV too low (21%), and its energies to free an H atom 0.48 eV too high (18%). Some of the measured barriers count from H₂ dissolved in the oxide, which could move that first error by 0.1 eV (6%) either way. Those are all in Si, SiGe, SiC or SiO₂, and no other material's, passivant's or step's energy was checked."}], "members": [{"member": "HF", "note": "In r²SCAN another route's end, with the products placed otherwise, lies 0.05 eV under this one's, so the barrier from there is that much higher.", "HSE06": 1.87, "HISS": 2.06, "r²SCAN": 1.88, "r²SCAN+rVV10": 1.88, "RPBE": 1.64}, {"member": "H₂", "note": "In HSE06 the path passes a well of at least 2.04 eV, so it is more than one step, and only one of its tops was climbed.", "HSE06": 2.83, "HISS": 3.18, "r²SCAN": 2.74, "r²SCAN+rVV10": 2.71, "RPBE": 2.43}, {"member": "H₂O", "HSE06": 1.73, "HISS": 1.94, "r²SCAN": 1.72, "r²SCAN+rVV10": 1.71, "RPBE": 1.54}, {"member": "NH₃", "note": "In HSE06 and r²SCAN the step between the relaxed ends differs from its name, as Si131–N291 also forms and Si6–N291 is bonded at both ends. In HSE06 and r²SCAN the program warned that an end may lie above its minimum, which would make the barrier from it too low. In HSE06 the path from the start has to climb at least 1.50 eV out of a well past the top, which is more than its barrier. So no rate is given that way. In HSE06 the path passes a well of at least 1.50 eV, so it is more than one step, and only one of its tops was climbed. In HSE06 the path dips at least 1.01 eV under its end on that side of the top, so the barrier from that dip is higher. In r²SCAN the path from the start has to climb at least 1.35 eV out of a well past the top, which is more than its barrier. So no rate is given that way. In r²SCAN the path passes a well of at least 1.35 eV, so it is more than one step, and only one of its tops was climbed. In r²SCAN the path dips at least 0.89 eV under its end on that side of the top, so the barrier from that dip is higher.", "HSE06": 1.01, "HISS": 1.22, "r²SCAN": 0.94, "r²SCAN+rVV10": 0.91, "RPBE": 0.65}], "agreement": {"margin": 0.05, "all methods": {"on_each_member's_sign": {"agree": 4, "disagree": 0}, "on_each_pair's_order": {"agree": 6, "disagree": 0}}, "HISS against HSE06": {"on_each_member's_sign": {"agree": 4, "disagree": 0}, "on_each_pair's_order": {"agree": 6, "disagree": 0}, "mean_difference": 0.24, "mean_absolute_difference_as_percent_of_the_mean_size": 12.9, "mean_absolute_difference_in_changes_between_members_as_percent_of_their_mean_size": 8.6}, "r²SCAN against HSE06": {"on_each_member's_sign": {"agree": 4, "disagree": 0}, "on_each_pair's_order": {"agree": 6, "disagree": 0}, "mean_difference": -0.04, "mean_absolute_difference_as_percent_of_the_mean_size": 2.4, "mean_absolute_difference_in_changes_between_members_as_percent_of_their_mean_size": 6.4}, "r²SCAN+rVV10 against HSE06": {"on_each_member's_sign": {"agree": 4, "disagree": 0}, "on_each_pair's_order": {"agree": 6, "disagree": 0}, "mean_difference": -0.0575, "mean_absolute_difference_as_percent_of_the_mean_size": 3.4, "mean_absolute_difference_in_changes_between_members_as_percent_of_their_mean_size": 8.4}, "RPBE against HSE06": {"on_each_member's_sign": {"agree": 4, "disagree": 0}, "on_each_pair's_order": {"agree": 6, "disagree": 0}, "mean_difference": -0.295, "mean_absolute_difference_as_percent_of_the_mean_size": 15.9, "mean_absolute_difference_in_changes_between_members_as_percent_of_their_mean_size": 13.6}}}, {"quantity": "the reaction energy, in eV", "methods_and_checks": [{"for": ["HF"], "about": "Plane-wave PAW DFT, with waves that fade out about a cutoff of 510 eV and end at 561, the one k-point (¼, ¼, ¼) and 0.01 eV of Gaussian smearing. A learned potential proposed each route, and r²SCAN and HSE06 each relaxed its ends and its elastic band, unless a member's note says otherwise. The other hybrids are single points on HSE06's path, and the other functionals on r²SCAN's. Each member has its own lowest route, so the partner atoms can differ, as well as what the series changes. A route has a start and an end. Each is this route's own local minimum, with the reactants or the products side by side, and their lowest form can lie well under it. A site alone was relaxed once from the clean stack's structure, with no search for lower forms. Against 10 measured activation energies of H₂'s reaction with dangling bonds and of the H's loss, with zero-point terms, HSE06 was 0.35 eV off on average (16% of their size). That missed our marks, but beat predicting no change between like cases. The others' mean misses were: HISS 0.36 eV (17%), r²SCAN 0.39 eV (18%). At the Si and Ge of a channel, its barriers counted from H₂ in the gas were on average 0.33 eV too low (21%), and its energies to free an H atom 0.48 eV too high (18%). Some of the measured barriers count from H₂ dissolved in the oxide, which could move that first error by 0.1 eV (6%) either way. Those are all in Si, SiGe, SiC or SiO₂, and no other material's, passivant's or step's energy was checked."}, {"for": ["H₂", "H₂O", "NH₃"], "about": "Plane-wave PAW DFT, with waves that fade out about a cutoff of 510 eV and end at 561, the one k-point (¼, ¼, ¼) and 0.01 eV of Gaussian smearing. A learned potential proposed each route, and r²SCAN and HSE06 each relaxed its ends and its elastic band, unless a member's note says otherwise. The other hybrids are single points on HSE06's path, and the other functionals on r²SCAN's. Each member has its own lowest route, so the partner atoms can differ, as well as what the series changes. A route has a start and an end. Each is this route's own local minimum, with the reactants or the products side by side, and their lowest form can lie well under it. Against 10 measured activation energies of H₂'s reaction with dangling bonds and of the H's loss, with zero-point terms, HSE06 was 0.35 eV off on average (16% of their size). That missed our marks, but beat predicting no change between like cases. The others' mean misses were: HISS 0.36 eV (17%), r²SCAN 0.39 eV (18%). At the Si and Ge of a channel, its barriers counted from H₂ in the gas were on average 0.33 eV too low (21%), and its energies to free an H atom 0.48 eV too high (18%). Some of the measured barriers count from H₂ dissolved in the oxide, which could move that first error by 0.1 eV (6%) either way. Those are all in Si, SiGe, SiC or SiO₂, and no other material's, passivant's or step's energy was checked."}], "members": [{"member": "HF", "note": "In r²SCAN another route's end, with the products placed otherwise, lies 0.05 eV under this one's, so the barrier from there is that much higher.", "HSE06": -0.14, "HISS": -0.19, "r²SCAN": -0.24, "r²SCAN+rVV10": -0.23, "RPBE": -0.17}, {"member": "H₂", "note": "In HSE06 the path passes a well of at least 2.04 eV, so it is more than one step, and only one of its tops was climbed.", "HSE06": 0.0, "HISS": 0.0, "r²SCAN": 0.0, "r²SCAN+rVV10": 0.0, "RPBE": 0.0}, {"member": "H₂O", "HSE06": -0.06, "HISS": -0.12, "r²SCAN": -0.17, "r²SCAN+rVV10": -0.17, "RPBE": -0.03}, {"member": "NH₃", "note": "In HSE06 and r²SCAN the step between the relaxed ends differs from its name, as Si131–N291 also forms and Si6–N291 is bonded at both ends. In HSE06 and r²SCAN the program warned that an end may lie above its minimum, which would make the barrier from it too low. In HSE06 the path from the start has to climb at least 1.50 eV out of a well past the top, which is more than its barrier. So no rate is given that way. In HSE06 the path passes a well of at least 1.50 eV, so it is more than one step, and only one of its tops was climbed. In HSE06 the path dips at least 1.01 eV under its end on that side of the top, so the barrier from that dip is higher. In r²SCAN the path from the start has to climb at least 1.35 eV out of a well past the top, which is more than its barrier. So no rate is given that way. In r²SCAN the path passes a well of at least 1.35 eV, so it is more than one step, and only one of its tops was climbed. In r²SCAN the path dips at least 0.89 eV under its end on that side of the top, so the barrier from that dip is higher.", "HSE06": 0.16, "HISS": 0.14, "r²SCAN": 0.14, "r²SCAN+rVV10": 0.15, "RPBE": 0.2}], "agreement": {"margin": 0.05, "all methods": {"on_each_member's_sign": {"agree": 2, "disagree": 0, "too_close_to_tell": 2}, "on_each_pair's_order": {"agree": 5, "disagree": 0, "too_close_to_tell": 1}}, "HISS against HSE06": {"on_each_member's_sign": {"agree": 3, "disagree": 0, "too_close_to_tell": 1}, "on_each_pair's_order": {"agree": 6, "disagree": 0}, "mean_difference": -0.0325, "mean_absolute_difference_as_percent_of_the_mean_size": 36.1, "mean_absolute_difference_in_changes_between_members_as_percent_of_their_mean_size": 21.9}, "r²SCAN against HSE06": {"on_each_member's_sign": {"agree": 3, "disagree": 0, "too_close_to_tell": 1}, "on_each_pair's_order": {"agree": 6, "disagree": 0}, "mean_difference": -0.0575, "mean_absolute_difference_as_percent_of_the_mean_size": 63.9, "mean_absolute_difference_in_changes_between_members_as_percent_of_their_mean_size": 42.7}, "r²SCAN+rVV10 against HSE06": {"on_each_member's_sign": {"agree": 3, "disagree": 0, "too_close_to_tell": 1}, "on_each_pair's_order": {"agree": 6, "disagree": 0}, "mean_difference": -0.0525, "mean_absolute_difference_as_percent_of_the_mean_size": 58.3, "mean_absolute_difference_in_changes_between_members_as_percent_of_their_mean_size": 42.7}, "RPBE against HSE06": {"on_each_member's_sign": {"agree": 2, "disagree": 0, "too_close_to_tell": 2}, "on_each_pair's_order": {"agree": 5, "disagree": 0, "too_close_to_tell": 1}, "mean_difference": 0.01, "mean_absolute_difference_as_percent_of_the_mean_size": 27.8, "mean_absolute_difference_in_changes_between_members_as_percent_of_their_mean_size": 25.0}}}, {"quantity": "the top's height over the separated reactants, with the site neutral, any molecule in the gas and any carrier at the band edge of Si₀.₇₅Ge₀.₂₅, in eV", "methods_and_checks": [{"for": ["HF"], "about": "Plane-wave PAW DFT, with waves that fade out about a cutoff of 510 eV and end at 561, the one k-point (¼, ¼, ¼) and 0.01 eV of Gaussian smearing. A learned potential proposed each route, and r²SCAN and HSE06 each relaxed its ends and its elastic band, unless a member's note says otherwise. The other hybrids are single points on HSE06's path, and the other functionals on r²SCAN's. Each member has its own lowest route, so the partner atoms can differ, as well as what the series changes. A route has a start and an end. Each is this route's own local minimum, with the reactants or the products side by side, and their lowest form can lie well under it. A site alone was relaxed once from the clean stack's structure, with no search for lower forms. Against 10 measured activation energies of H₂'s reaction with dangling bonds and of the H's loss, with zero-point terms, HSE06 was 0.35 eV off on average (16% of their size). That missed our marks, but beat predicting no change between like cases. The others' mean misses were: HISS 0.36 eV (17%), r²SCAN 0.39 eV (18%). At the Si and Ge of a channel, its barriers counted from H₂ in the gas were on average 0.33 eV too low (21%), and its energies to free an H atom 0.48 eV too high (18%). Some of the measured barriers count from H₂ dissolved in the oxide, which could move that first error by 0.1 eV (6%) either way. Those are all in Si, SiGe, SiC or SiO₂, and no other material's, passivant's or step's energy was checked."}, {"for": ["H₂", "H₂O", "NH₃"], "about": "Plane-wave PAW DFT, with waves that fade out about a cutoff of 510 eV and end at 561, the one k-point (¼, ¼, ¼) and 0.01 eV of Gaussian smearing. A learned potential proposed each route, and r²SCAN and HSE06 each relaxed its ends and its elastic band, unless a member's note says otherwise. The other hybrids are single points on HSE06's path, and the other functionals on r²SCAN's. Each member has its own lowest route, so the partner atoms can differ, as well as what the series changes. A route has a start and an end. Each is this route's own local minimum, with the reactants or the products side by side, and their lowest form can lie well under it. Against 10 measured activation energies of H₂'s reaction with dangling bonds and of the H's loss, with zero-point terms, HSE06 was 0.35 eV off on average (16% of their size). That missed our marks, but beat predicting no change between like cases. The others' mean misses were: HISS 0.36 eV (17%), r²SCAN 0.39 eV (18%). At the Si and Ge of a channel, its barriers counted from H₂ in the gas were on average 0.33 eV too low (21%), and its energies to free an H atom 0.48 eV too high (18%). Some of the measured barriers count from H₂ dissolved in the oxide, which could move that first error by 0.1 eV (6%) either way. Those are all in Si, SiGe, SiC or SiO₂, and no other material's, passivant's or step's energy was checked."}], "members": [{"member": "HF", "note": "In r²SCAN another route's end, with the products placed otherwise, lies 0.05 eV under this one's, so the barrier from there is that much higher.", "HSE06": 1.76, "HISS": 1.84, "r²SCAN": 1.47, "r²SCAN+rVV10": 1.31, "RPBE": 1.94}, {"member": "H₂", "note": "In HSE06 the path passes a well of at least 2.04 eV, so it is more than one step, and only one of its tops was climbed.", "HSE06": 3.19, "HISS": 3.49, "r²SCAN": 3.05, "r²SCAN+rVV10": 2.92, "RPBE": 3.1}, {"member": "H₂O", "HSE06": 2.11, "HISS": 2.21, "r²SCAN": 1.79, "r²SCAN+rVV10": 1.56, "RPBE": 2.42}, {"member": "NH₃", "note": "In HSE06 and r²SCAN the step between the relaxed ends differs from its name, as Si131–N291 also forms and Si6–N291 is bonded at both ends. In HSE06 and r²SCAN the program warned that an end may lie above its minimum, which would make the barrier from it too low. In HSE06 the path from the start has to climb at least 1.50 eV out of a well past the top, which is more than its barrier. So no rate is given that way. In HSE06 the path passes a well of at least 1.50 eV, so it is more than one step, and only one of its tops was climbed. In HSE06 the path dips at least 1.01 eV under its end on that side of the top, so the barrier from that dip is higher. In r²SCAN the path from the start has to climb at least 1.35 eV out of a well past the top, which is more than its barrier. So no rate is given that way. In r²SCAN the path passes a well of at least 1.35 eV, so it is more than one step, and only one of its tops was climbed. In r²SCAN the path dips at least 0.89 eV under its end on that side of the top, so the barrier from that dip is higher.", "HSE06": 1.95, "HISS": 2.14, "r²SCAN": 1.63, "r²SCAN+rVV10": 1.32, "RPBE": 2.14}], "agreement": {"margin": 0.05, "all methods": {"on_each_member's_sign": {"agree": 4, "disagree": 0}, "on_each_pair's_order": {"agree": 5, "disagree": 0, "too_close_to_tell": 1}}, "HISS against HSE06": {"on_each_member's_sign": {"agree": 4, "disagree": 0}, "on_each_pair's_order": {"agree": 6, "disagree": 0}, "mean_difference": 0.168, "mean_absolute_difference_as_percent_of_the_mean_size": 7.4, "mean_absolute_difference_in_changes_between_members_as_percent_of_their_mean_size": 16.9}, "r²SCAN against HSE06": {"on_each_member's_sign": {"agree": 4, "disagree": 0}, "on_each_pair's_order": {"agree": 6, "disagree": 0}, "mean_difference": -0.268, "mean_absolute_difference_as_percent_of_the_mean_size": 11.9, "mean_absolute_difference_in_changes_between_members_as_percent_of_their_mean_size": 12.8}, "r²SCAN+rVV10 against HSE06": {"on_each_member's_sign": {"agree": 4, "disagree": 0}, "on_each_pair's_order": {"agree": 5, "disagree": 0, "too_close_to_tell": 1}, "mean_difference": -0.475, "mean_absolute_difference_as_percent_of_the_mean_size": 21.1, "mean_absolute_difference_in_changes_between_members_as_percent_of_their_mean_size": 26.5}, "RPBE against HSE06": {"on_each_member's_sign": {"agree": 4, "disagree": 0}, "on_each_pair's_order": {"agree": 6, "disagree": 0}, "mean_difference": 0.148, "mean_absolute_difference_as_percent_of_the_mean_size": 8.5, "mean_absolute_difference_in_changes_between_members_as_percent_of_their_mean_size": 27.2}}}]}